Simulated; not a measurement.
{"formula": "ScAg2Si2", "space_group": "I4/mmm", "property": "relaxed structure and formation energy", "method": {"name": "r²SCAN", "program": "dft", "known_error": "On alloys and other crystals with few anions or none in our tests, it missed measured formation enthalpies by 0.05 eV per atom and volumes by 1.5% on average. Its competing phases and elements may have used any of our builds. Put on one zero, their energies agreed within 0.13 meV per atom in nine of ten, but about one magnetic run in fifty ended in another state."}, "notes": ["A learned potential took the relaxation's first steps, and DFT finished it. No distortion of lower symmetry was looked for, except any that an order of spins or orbitals brings, so the crystal may be unstable against one.", "The hull is built from a list of measured and predicted phases of these elements, in the same method. Most of those were relaxed by a learned potential and then loosely by DFT, which in a few left the potential's cell as it was.", "In our tests the cohesive energies of 22 transition metals missed by 0.4 eV per atom on average, and a compound carries its elements' errors in proportion.", "The states at the Fermi level are averaged over about 0.1 eV.", "The formation energy is relative to hcp Sc (ferromagnetic in r²SCAN, unlike the real metal; the moments lower that metal by about 40 meV per Sc atom), fcc Ag and diamond Si.", "Our list of phases has no other structure of this formula, so none was compared."], "structure": {"cell": {"a": 4.003, "c": 10.865}, "sites": [["Sc", "2a", 0, 0, 0], ["Ag", "4d", 0, 0.5, 0.25], ["Si", "4e", 0, 0, 0.3971]], "relaxed_in": "r²SCAN", "before_relaxation": {"source": "a calculated one from the Open Quantum Materials Database", "space_group": "I4/mmm", "cell": {"a": 4.031, "c": 10.815}, "sites": [["Sc", "2a", 0, 0, 0], ["Ag", "4d", 0, 0.5, 0.25], ["Si", "4e", 0, 0, 0.3966]]}}, "values": {"formation_energy_eV_per_atom": -0.248, "energy_above_hull_meV_per_atom": 100, "cohesive_energy_eV_per_atom": 4.07, "band_gap_eV": 0.0, "states_at_fermi_level_per_eV_per_atom": 0.24, "unenhanced_sommerfeld_coefficient_mJ_per_K2_per_mol_of_atoms": 0.56, "density_g_per_cm3": 6.04, "volume_Å3_per_atom": 17.41, "magnetic_order": "none", "dimensions_of_bonding": 3, "is_polar": false, "nearest_neighbours_Å": {"Si–Si": 2.24, "Ag–Si": 2.56, "Sc–Si": 3.04}, "neighbours": {"Sc": "8 Si at 3.04 Å and 8 Ag at 3.37 Å", "Ag": "4 Si at 2.56 Å, 4 Ag at 2.83 Å and 4 Sc at 3.37 Å [distorted cuboctahedron]", "Si": "1 Si at 2.24 Å, 4 Ag at 2.56 Å and 4 Sc at 3.04 Å"}, "lowest_mixture_of_other_formulas": [{"formula": "ScSi", "space_group": "Cmcm", "share_of_atoms": 0.4, "formation_energy_eV_per_atom": -0.87, "structure_is_from": "the Materials Project"}, {"formula": "Ag", "share_of_atoms": 0.4}, {"formula": "Si", "share_of_atoms": 0.2}], "energy_above_that_mixture_meV_per_atom": 100}, "notes_on_the_results": {"notes": ["The relaxed crystal is itself among the listed phases, one built by analogy with a form of ScCu₂Si₂.", "No lower state came from starting with parallel spins."]}, "run_times": {"relaxation_and_ground_state": ["The learned potential PET-MAD, first guess at the structure, which DFT may not use (5 atoms): 12 s on 4 vCPUs (AMD EPYC).", "r²SCAN single point, 5 runs (5 atoms): from 4 s (400 k-points, light settings) to 10 s (100 k-points, spin-polarised) on 4 vCPUs, summing to 34 s.", "r²SCAN relaxation, 2 runs (5 atoms): 9 s (512 k-points, 6 steps) and 12 s (972 k-points, 5 steps) on 4 vCPUs (AMD EPYC).", "r²SCAN single point with band energies (5 atoms, 512 k-points, bands at 210 k-points): 34 s on 4 vCPUs (Intel Xeon).", "Together these used 6.7 vCPU-minutes."]}}